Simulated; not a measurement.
{"formula": "ZnMn2O6", "space_group": "P-31m", "property": "band gap", "method": {"name": "HSE06, without phonons or spin–orbit coupling", "program": "dft", "known_error": "In our tests HSE06 and r²SCAN disagreed on which magnets are half-metals, as on Co₂MnSi and Co₂FeSi, and we have no test of one spin's gap against measurement."}, "notes": ["HSE06 exaggerates a metal's splitting of the spins, and can make a half-metal of one that really has no such gap, or no moments.", "The calculation keeps the crystal's symmetry, so it could miss a gap that needs orbitals or charges to order, or atoms to pair.", "The remaining notes are on the crystal's structure and ground state.", "r²SCAN+U can choose the wrong magnetic order, or give one to a crystal that really has none."], "caution": "The crystal's structure or ground state is in some doubt; see the notes after the results.", "structure": {"cell": {"a": 4.905, "c": 4.216}, "sites": [["Zn", "1a", 0, 0, 0], ["Mn", "2d", "1/3", "2/3", 0.5], ["O", "6k", 0.3574, 0, 0.2599]], "relaxed_in": "r²SCAN+U (U = 1.7 eV on Mn)", "starting_structure": "a calculated one from the Open Quantum Materials Database"}, "values": {"band_gap_eV": 0.0, "gap_of_one_spin_eV": 4.34, "sizes_of_the_largest_moments_within_atomic_spheres_μB": {"Mn": 2.62, "O": 0.32}}, "ground_state": {"method": "r²SCAN+U", "program": "dft", "energy_above_hull_meV_per_atom": 182, "band_gap_eV": 0.0, "magnetic_order": "ferromagnetic"}, "notes_on_the_results": {"notes": ["The valence and conduction bands overlap, by at least 0.65 eV.", "It is a half-metal in HSE06: the minority spin has a gap of 4.34 eV, with the Fermi level about 1.4 eV above the gap's lower edge.", "In r²SCAN+U it is a half-metal too.", "The remaining notes are on the crystal's structure and ground state.", "The crystal comes out as a metal with its U, which suits insulators: a U favours moments, and an order of charges or orbitals that would open a gap can be missed."]}, "run_times": {"this_property": ["HSE06 single point with band energies, 2 runs (9 atoms, 252 k-points, bands at 11 k-points, spin-polarised): 42 to 60 s each on 16 vCPUs (AMD EPYC).", "PBEsol+U single point, 6 runs (9 atoms, 36 k-points, spin-polarised): 5 to 9 s each on 4 vCPUs (AMD EPYC), summing to 41 s.", "PBEsol+U search for the lowest filling of the orbitals (9 atoms, 36 k-points, spin-polarised, light settings): 4 s on 4 vCPUs (AMD EPYC).", "Together these used 30 vCPU-minutes."]}}